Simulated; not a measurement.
{"series": "Ions by the loss of Me-amd from Rh(Me-amd)L (L neutral), in the gas", "what_changes": "the ligand L", "about": "These values are gathered from the members' own records, and the series may have further members that aren't given here. A pair of members is compared in the methods that have both. The methods disagree on it if two put it in opposite orders, each by more than any stated margin, and it's otherwise too close to tell if one is within that margin. Signs are counted likewise. A percentage is null where the mean size is within the margin. Agreement between methods doesn't show that they're right.", "quantities": [{"quantity": "the threshold at 0 K of dissociative attachment, with the electron on what is lost, in eV", "methods_and_checks": ["A threshold is the least energy that an electron has to bring for the parts at rest, with no barrier or resonance calculated, and a negative one means that the step gives out energy. Single points in PySCF, in a triple-zeta basis with diffuse functions (quadruple zeta for CCSD(T)), on ωB97X-D3(BJ) structures, with a shared spin–orbit shift and, unless the value is vertical, zero-point energy. A member may never have been made. Each ion has the lowest form that any start reached. Other isomers weren't searched for, and may lie lower. Thresholds of attachment aren't checked against measurements."], "members": [{"member": "e⁻ + Rh(Me-amd)(cod) → Rh(cod) + Me-amd⁻ (L = cod, 1,5-cyclooctadiene)", "ωB97M-V": 2.13, "PBE0-D3(BJ)": 2.16, "r²SCAN-D4": 2.24, "B2GP-PLYP-D3(BJ)": 2.37}, {"member": "e⁻ + Rh(Me-amd)(C2H4) → Rh(C2H4) + Me-amd⁻ (L = C2H4, ethylene)", "ωB97M-V": 1.36, "PBE0-D3(BJ)": 1.45, "r²SCAN-D4": 1.6, "B2GP-PLYP-D3(BJ)": 1.58}, {"member": "e⁻ + Rh(Me-amd)(CO) → Rh(CO) + Me-amd⁻ (L = CO, carbonyl)", "ωB97M-V": 1.34, "PBE0-D3(BJ)": 1.53, "r²SCAN-D4": 1.68, "B2GP-PLYP-D3(BJ)": 1.6}], "agreement": {"margin": 0.05, "all methods": {"on_each_member's_sign": {"agree": 3, "disagree": 0}, "on_each_pair's_order": {"agree": 2, "disagree": 0, "too_close_to_tell": 1}}, "PBE0-D3(BJ) against ωB97M-V": {"on_each_member's_sign": {"agree": 3, "disagree": 0}, "on_each_pair's_order": {"agree": 2, "disagree": 0, "too_close_to_tell": 1}, "mean_difference": 0.103, "mean_absolute_difference_as_percent_of_the_mean_size": 6.4, "mean_absolute_difference_in_changes_between_members_as_percent_of_their_mean_size": 20.3}, "r²SCAN-D4 against ωB97M-V": {"on_each_member's_sign": {"agree": 3, "disagree": 0}, "on_each_pair's_order": {"agree": 2, "disagree": 0, "too_close_to_tell": 1}, "mean_difference": 0.23, "mean_absolute_difference_as_percent_of_the_mean_size": 14.3, "mean_absolute_difference_in_changes_between_members_as_percent_of_their_mean_size": 29.1}, "B2GP-PLYP-D3(BJ) against ωB97M-V": {"on_each_member's_sign": {"agree": 3, "disagree": 0}, "on_each_pair's_order": {"agree": 2, "disagree": 0, "too_close_to_tell": 1}, "mean_difference": 0.24, "mean_absolute_difference_as_percent_of_the_mean_size": 14.9, "mean_absolute_difference_in_changes_between_members_as_percent_of_their_mean_size": 5.1}}}, {"quantity": "the threshold at 0 K of dissociative ionisation, in eV", "methods_and_checks": ["A threshold is the least energy that an electron has to bring for the parts at rest, with no barrier or resonance calculated, and a negative one means that the step gives out energy. Single points in PySCF, in a triple-zeta basis with diffuse functions (quadruple zeta for CCSD(T)), on ωB97X-D3(BJ) structures, with a shared spin–orbit shift and, unless the value is vertical, zero-point energy. A member may never have been made. Each ion has the lowest form that any start reached. Other isomers weren't searched for, and may lie lower. The check that follows covers only the members that are marked as within it. On 16 measured thresholds of dissociative ionisation (of halomethanes, three hydrides and three carbonyls), ωB97M-V is off by a mean of 0.25 eV (2.1%), which passes the limit of 3% that was set beforehand, as do its trends."], "members": [{"member": "e⁻ + Rh(Me-amd)(cod) → Rh(cod)⁺ + Me-amd + 2 e⁻ (L = cod, 1,5-cyclooctadiene)", "ωB97M-V": 9.76, "PBE0-D3(BJ)": 9.64, "r²SCAN-D4": 9.72, "B2GP-PLYP-D3(BJ)": 10.09}, {"member": "e⁻ + Rh(Me-amd)(C2H4) → Rh(C2H4)⁺ + Me-amd + 2 e⁻ (L = C2H4, ethylene)", "ωB97M-V": 10.07, "PBE0-D3(BJ)": 10.12, "r²SCAN-D4": 10.33, "B2GP-PLYP-D3(BJ)": 10.56}, {"member": "e⁻ + Rh(Me-amd)(CO) → Rh(CO)⁺ + Me-amd + 2 e⁻ (L = CO, carbonyl)", "ωB97M-V": 10.7, "PBE0-D3(BJ)": 10.89, "r²SCAN-D4": 11.2, "B2GP-PLYP-D3(BJ)": 11.34}], "agreement": {"margin": 0.05, "all methods": {"on_each_member's_sign": {"agree": 3, "disagree": 0}, "on_each_pair's_order": {"agree": 3, "disagree": 0}}, "PBE0-D3(BJ) against ωB97M-V": {"on_each_member's_sign": {"agree": 3, "disagree": 0}, "on_each_pair's_order": {"agree": 3, "disagree": 0}, "mean_difference": 0.04, "mean_absolute_difference_as_percent_of_the_mean_size": 1.2, "mean_absolute_difference_in_changes_between_members_as_percent_of_their_mean_size": 33.0}, "r²SCAN-D4 against ωB97M-V": {"on_each_member's_sign": {"agree": 3, "disagree": 0}, "on_each_pair's_order": {"agree": 3, "disagree": 0}, "mean_difference": 0.24, "mean_absolute_difference_as_percent_of_the_mean_size": 2.6, "mean_absolute_difference_in_changes_between_members_as_percent_of_their_mean_size": 57.4}, "B2GP-PLYP-D3(BJ) against ωB97M-V": {"on_each_member's_sign": {"agree": 3, "disagree": 0}, "on_each_pair's_order": {"agree": 3, "disagree": 0}, "mean_difference": 0.487, "mean_absolute_difference_as_percent_of_the_mean_size": 4.8, "mean_absolute_difference_in_changes_between_members_as_percent_of_their_mean_size": 33.0}}}, {"quantity": "the threshold at 0 K of dissociative attachment, with the electron on what remains, in eV", "methods_and_checks": ["A threshold is the least energy that an electron has to bring for the parts at rest, with no barrier or resonance calculated, and a negative one means that the step gives out energy. Single points in PySCF, in a triple-zeta basis with diffuse functions (quadruple zeta for CCSD(T)), on ωB97X-D3(BJ) structures, with a shared spin–orbit shift and, unless the value is vertical, zero-point energy. A member may never have been made. Each ion has the lowest form that any start reached. Other isomers weren't searched for, and may lie lower. Thresholds of attachment aren't checked against measurements."], "members": [{"member": "e⁻ + Rh(Me-amd)(cod) → Rh(cod)⁻ + Me-amd (L = cod, 1,5-cyclooctadiene)", "note": "The methods disagree on the spin of Rh(cod)⁻: the triplet is lower in PBE0-D3(BJ) and r²SCAN-D4, by up to 0.18 eV. The relaxed Rh(cod)⁻ is taken as the singlet in every method.", "ωB97M-V": 3.79, "PBE0-D3(BJ)": 3.75, "r²SCAN-D4": 3.71, "B2GP-PLYP-D3(BJ)": 3.84}, {"member": "e⁻ + Rh(Me-amd)(C2H4) → Rh(C2H4)⁻ + Me-amd (L = C2H4, ethylene)", "note": "In ωB97M-V, Rh(C2H4)⁻ is a mixture of spins (⟨S²⟩ is 0.53, against 0.00 for a pure singlet), and no energy is corrected for that.", "ωB97M-V": 2.75, "PBE0-D3(BJ)": 2.56, "r²SCAN-D4": 2.5, "B2GP-PLYP-D3(BJ)": 3.07}, {"member": "e⁻ + Rh(Me-amd)(CO) → Rh(CO)⁻ + Me-amd (L = CO, carbonyl)", "ωB97M-V": 2.17, "PBE0-D3(BJ)": 1.93, "r²SCAN-D4": 1.84, "B2GP-PLYP-D3(BJ)": 1.79}], "agreement": {"margin": 0.05, "all methods": {"on_each_member's_sign": {"agree": 3, "disagree": 0}, "on_each_pair's_order": {"agree": 3, "disagree": 0}}, "PBE0-D3(BJ) against ωB97M-V": {"on_each_member's_sign": {"agree": 3, "disagree": 0}, "on_each_pair's_order": {"agree": 3, "disagree": 0}, "mean_difference": -0.157, "mean_absolute_difference_as_percent_of_the_mean_size": 5.4, "mean_absolute_difference_in_changes_between_members_as_percent_of_their_mean_size": 12.3}, "r²SCAN-D4 against ωB97M-V": {"on_each_member's_sign": {"agree": 3, "disagree": 0}, "on_each_pair's_order": {"agree": 3, "disagree": 0}, "mean_difference": -0.22, "mean_absolute_difference_as_percent_of_the_mean_size": 7.6, "mean_absolute_difference_in_changes_between_members_as_percent_of_their_mean_size": 15.4}, "B2GP-PLYP-D3(BJ) against ωB97M-V": {"on_each_member's_sign": {"agree": 3, "disagree": 0}, "on_each_pair's_order": {"agree": 3, "disagree": 0}, "mean_difference": -0.00333, "mean_absolute_difference_as_percent_of_the_mean_size": 8.6, "mean_absolute_difference_in_changes_between_members_as_percent_of_their_mean_size": 43.2}}}]}